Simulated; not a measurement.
{"formula": "NiTa8Se8", "space_group": "Pnma", "property": "relaxed structure and formation energy", "method": {"name": "r²SCAN", "program": "dft", "known_error": "On compounds other than oxides and halides in our tests, it missed measured formation enthalpies by 0.06 eV per atom and volumes by 1.6% on average. Its competing phases and elements may have used any of our builds. Put on one zero, their energies agreed within 0.13 meV per atom in nine of ten, but about one magnetic run in fifty ended in another state."}, "notes": ["A learned potential took the relaxation's first steps, and DFT finished it. No distortion of lower symmetry was looked for, except any that an order of spins or orbitals brings, so the crystal may be unstable against one.", "The values with spin–orbit coupling rest on a further run, with no atom moved and the spins started along c. All the others leave it out.", "The hull is built from a list of measured and predicted phases of these elements, in the same method. Most of those were relaxed by a learned potential and then loosely by DFT, which in a few left the potential's cell as it was.", "In our tests the cohesive energies of 22 transition metals missed by 0.4 eV per atom on average, and a compound carries its elements' errors in proportion.", "The states at the Fermi level are averaged over about 0.1 eV.", "A label such as Ta1 counts that element's sites, in the structure's order.", "The formation energy is relative to ferromagnetic fcc Ni, bcc Ta and trigonal Se.", "Our list of phases has no other structure of this formula, so none was compared."], "caution": "Some of these results are doubtful; see the notes after them.", "values": {"formation_energy_eV_per_atom": -0.75, "energy_above_hull_meV_per_atom": 0, "cohesive_energy_eV_per_atom": 5.96, "band_gap_eV": 0.0, "states_at_fermi_level_per_eV_per_atom": 0.47, "unenhanced_sommerfeld_coefficient_mJ_per_K2_per_mol_of_atoms": 1.1, "density_g_per_cm3": 10.6, "volume_Å3_per_atom": 19.7, "magnetic_order": "ferromagnetic", "kind_of_order_is_decided_in_this_method": false, "net_moment_μB_per_formula_unit": 0.24, "formation_energy_with_spin_orbit_eV_per_atom": -0.75, "band_gap_with_spin_orbit_eV": 0.0, "dimensions_of_bonding": 3, "is_polar": false, "nearest_neighbours_Å": {"Ni–Ta": 2.47, "Ta–Se": 2.58}, "neighbours": {"Ni": "9 Ta (6 at 2.47 to 2.53 and 3 at 2.85 to 2.89 Å)", "Ta1 and Ta6": "2 Ni at 2.47 to 2.49 Å, 3 Se at 2.59 to 2.68 Å and 9 Ta at 3.01 to 3.52 Å", "Ta2": "4 Se (2 at 2.62, 1 at 2.67 and 1 at 2.70 Å), 1 Ni at 2.85 Å and 9 Ta at 3.00 to 3.52 Å", "Ta3": "4 Se (2 at 2.62, 1 at 2.73 and 1 at 2.80 Å), 1 Ni at 2.87 Å and 8 Ta (6 at 3.01 to 3.06 and 2 at 3.47 Å)", "Ta4": "6 Se at 2.59 to 2.80 Å and 5 Ta (2 at 2.92 and 3 at 3.47 Å) [TaSe₆ octahedron, angles 80 to 111°]", "Ta5": "5 Se (2 at 2.58, 1 at 2.60 and 2 at 2.63 Å) and 7 Ta (4 at 2.92 to 3.06 and 3 at 3.47 to 3.52 Å)", "Ta7": "2 Ni at 2.53 Å, 3 Se (1 at 2.58 and 2 at 2.66 Å) and 9 Ta (6 at 3.04 to 3.09 and 3 at 3.47 to 3.52 Å)", "Ta8": "5 Se (2 at 2.58, 2 at 2.59 and 1 at 3.31 Å), 1 Ni at 2.89 Å and 6 Ta (2 at 3.01, 2 at 3.04 and 2 at 3.47 Å) [2 more Se at 3.96 Å]", "Se1 and Se3": "3 Ta at 2.58 to 2.60 Å", "Se2, Se4 and Se8": "5 Ta at 2.62 to 2.73 Å", "Se5 and Se6": "4 Ta at 2.58 to 2.80 Å", "Se7": "4 Ta (2 at 2.59, 1 at 2.60 and 1 at 3.31 Å)"}, "shortest_distances_of_other_pairs_Å": {"Ni–Ni": 3.47}, "lowest_mixture_of_other_formulas": [{"formula": "Ta3Se4", "space_group": "P6_3/m", "share_of_atoms": 0.824, "formation_energy_eV_per_atom": -0.84, "structure_is_by_analogy": true}, {"formula": "Ta2Ni", "space_group": "I4/mcm", "share_of_atoms": 0.176, "formation_energy_eV_per_atom": -0.253, "structure_is_from": "the Materials Project"}], "energy_above_that_mixture_meV_per_atom": -14}, "structure": {"cell": {"a": 22.755, "b": 3.471, "c": 16.959}, "sites": [["Ni", "4c", 0.0565, 0.25, 0.2069], ["Ta", "4c", 0.0151, 0.25, 0.8362], ["Ta", "4c", 0.0449, 0.25, 0.0398], ["Ta", "4c", 0.1674, 0.25, 0.2877], ["Ta", "4c", 0.247, 0.25, 0.5462], ["Ta", "4c", 0.3136, 0.25, 0.9344], ["Ta", "4c", 0.3763, 0.25, 0.6552], ["Ta", "4c", 0.4401, 0.25, 0.8154], ["Ta", "4c", 0.4509, 0.25, 0.1985], ["Se", "4c", 0.0288, 0.25, 0.5894], ["Se", "4c", 0.1003, 0.25, 0.4212], ["Se", "4c", 0.1165, 0.25, 0.7662], ["Se", "4c", 0.1619, 0.25, 0.0468], ["Se", "4c", 0.2637, 0.25, 0.3901], ["Se", "4c", 0.2696, 0.25, 0.7084], ["Se", "4c", 0.3321, 0.25, 0.0859], ["Se", "4c", 0.4282, 0.25, 0.43]], "relaxed_in": "r²SCAN", "before_relaxation": {"source": "a calculated one from the Materials Project", "space_group": "Pnma", "cell": {"a": 22.774, "b": 3.478, "c": 17.034}, "sites": [["Ni", "4c", 0.0543, 0.25, 0.2093], ["Ta", "4c", 0.0176, 0.25, 0.8361], ["Ta", "4c", 0.0447, 0.25, 0.0418], ["Ta", "4c", 0.1665, 0.25, 0.2914], ["Ta", "4c", 0.2458, 0.25, 0.5524], ["Ta", "4c", 0.3155, 0.25, 0.9385], ["Ta", "4c", 0.3757, 0.25, 0.6582], ["Ta", "4c", 0.4423, 0.25, 0.8178], ["Ta", "4c", 0.4468, 0.25, 0.1975], ["Se", "4c", 0.0311, 0.25, 0.5878], ["Se", "4c", 0.0978, 0.25, 0.4244], ["Se", "4c", 0.1204, 0.25, 0.7681], ["Se", "4c", 0.1624, 0.25, 0.0498], ["Se", "4c", 0.2631, 0.25, 0.3957], ["Se", "4c", 0.2687, 0.25, 0.713], ["Se", "4c", 0.3346, 0.25, 0.0904], ["Se", "4c", 0.4264, 0.25, 0.4316]]}}, "notes_on_the_results": {"notes": ["Through its 3 to 6 Se, each Ta shares a face with 0 to 1 Ta, edges with 0 to 7 Ta, and corners with 3 to 10 Ta (Ta–Se–Ta 69 to 140°). That count leaves out Ni.", "The relaxed crystal is itself among the listed phases, one from the Materials Project, and the Materials Project or the COD lists a sample in its space group.", "The magnetic order is undecided, since the lowest states are too close to rank with confidence. DFT often gives a metal weak moments that the real one lacks, so this one's may not be real.", "Its states at the Fermi level have no value with spin–orbit coupling, since the ground state and the further runs with it and without it don't all have the same net moment, which may or may not be the coupling's doing."]}, "run_times": {"relaxation_and_ground_state": ["The learned potential PET-OMat, first guess at the structure, which DFT may not use (68 atoms): 14 s on 4 vCPUs (AMD EPYC).", "r²SCAN single point, 10 runs: from 46 s (68 atoms, 10 k-points, spin-polarised) to 40 min (136 atoms, 16 k-points, spin-polarised, light settings) on 16 vCPUs, summing to 79 min.", "r²SCAN relaxation (68 atoms, 36 k-points, spin-polarised, 8 steps): 10 min on 16 vCPUs (Intel Xeon).", "r²SCAN single point with band energies (68 atoms, 84 k-points, bands at 63 k-points, spin-polarised): 8.8 min on 16 vCPUs (Intel Xeon).", "r²SCAN single point with density of states, 2 runs (68 atoms, 14 k-points, 112-point k-mesh for the density of states, spin-polarised): 2.8 to 4.4 min each on 16 vCPUs (Intel Xeon).", "r²SCAN+SOC single point with density of states (68 atoms, 14 k-points, 112-point k-mesh for the density of states): 39 min on 16 vCPUs (Intel Xeon).", "Together these used 38 vCPU-hours."]}}